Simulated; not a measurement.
{"formula": "Sr2Rh", "space_group": "Fm-3m", "property": "orbital make-up of the electronic states", "method": {"name": "r²SCAN, with Löwdin's projections of the states", "program": "our DFT code", "known_error": "In our tests on 61 crystals, our DFT code and VASP agreed within 0.05 eV on a centre and 1 point on a share nine times in ten, but another choice of orbitals often changes a share by 10 to 60% of itself, and typically moves a centre by 0.1 eV, or by 0.3 for an early metal's d and 0.7 for a metal's p."}, "notes": ["Our DFT code projects the states on free atoms' orbitals, made orthogonal by Löwdin's method, and our own script averages over energy, so counts and shares are approximate.", "A shell's centre is the mean energy of the middle 80% of its filled states, over all its element's atoms, and its marks are the means around their 10% and 90% points. Its count includes its share of the bonds, so a formally empty shell has one too.", "Energies are from the Fermi level, and states are counted down to −12 eV. A shell may have gaps between its marks, so its centre is a mean and needn't be a level. Weight in a distant band can pull a mark far out, and the centre too.", "Densities of states are of both spins, and are converged to about 5%, except beside narrow peaks and in dips. Those at the Fermi level are averaged over about 0.1 eV, so beside a steep edge they take in its tail.", "The rest of the states lies in shells that aren't named, such as most elements' outer s, or in no orbital, as between the atoms. Most metals' empty p shells aren't projected on, so their neighbours' counts and shares take in part of that weight.", "The empty d shell of Sr is projected on for the shares, and not for the counts.", "The d shell of Sr is wide enough to take in part of the neighbours' states, so its weight at the Fermi level can be too high.", "The remaining notes are on the crystal's structure and ground state.", "A real form can lie above another if it is made at high pressure or temperature. DFT can also misrank two forms, as r²SCAN puts rutile above anatase, and hcp Co above bcc."], "structure": {"cell": {"a": 7.287}, "sites": [["Sr", "8c", 0.25, 0.25, 0.25], ["Rh", "4a", 0, 0, 0]], "relaxed_in": "r²SCAN", "starting_structure": "a calculated one from the Materials Project"}, "values": {"filled_shells": {"Rh 4d": {"electrons_per_atom": 9.2, "centre_eV": -1.37, "lower_mark_eV": -1.7, "upper_mark_eV": -1.2}}, "states_at_the_fermi_level_per_eV_per_atom": 1.11, "mean_states_per_eV_per_atom_in_ranges_from_the_fermi_level": {"−1.5 to 0 eV": 1.91, "−0.3 to 0 eV": 0.83, "0 to 0.3 eV": 0.88, "0 to 1.5 eV": 0.61}, "shares_at_the_fermi_level_percent": {"Sr 4d": 57, "Rh 4d": 15, "the rest": 28}, "states_at_the_fermi_level_per_eV_per_atom_of_its_element": {"Sr 4d": 0.95, "Rh 4d": 0.51}}, "ground_state": {"method": "r²SCAN", "program": "our DFT code", "energy_above_hull_meV_per_atom": 94, "magnetic_order": "none"}, "notes_on_the_results": {"notes": ["Within 1.5 eV of the Fermi level the density of states, per eV and atom and averaged over about 0.1 eV, is highest (8.76) at −1.30 eV. It stays above half of that from −1.48 to −1.18 eV. Unaveraged, it is under 0.002, as in a gap or a very light band, from about −1.02 to −0.82 eV.", "The remaining notes are on the crystal's structure and ground state.", "Another structure of this formula, one from Alexandria in space group Pnma, lies 29 meV per atom below the crystal."]}, "run_times": {"this_property": ["Our DFT code, r²SCAN single point with density of states, 2 runs (3 atoms, 9×9×9 k-mesh, 16×16×16 k-mesh for the density of states): 11 s each on 4 vCPUs (AMD EPYC).", "Of these, the runs added for the analysis of the shells (methods run: r²SCAN) used 44 vCPU-seconds.", "Of these, the runs added for the analysis of the Fermi level (methods run: r²SCAN) used 44 vCPU-seconds.", "A calculation may also rest on runs that weren't added for it."]}}